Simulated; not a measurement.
{"formula": "Rb3YAc2O6", "space_group": "C2/m", "property": "relaxed structure and formation energy", "method": {"name": "r²SCAN", "program": "dft", "known_error": "On oxides and halides in our tests, it missed measured formation enthalpies by 0.07 eV per atom and volumes by 1% on average."}, "notes": ["A learned potential took the relaxation's first steps, and DFT finished it. No distortion of lower symmetry was looked for, except any that an order of spins or orbitals brings, so the crystal may be unstable against one.", "The values with spin–orbit coupling rest on a further run, with no atom moved. All the others leave it out.", "The hull is built from a list of measured and predicted phases of these elements, in the same method. Most of those were relaxed by a learned potential and then loosely by DFT, which in a few left the potential's cell as it was.", "In our tests the cohesive energies of 22 transition metals missed by 0.4 eV per atom on average, and a compound carries its elements' errors in proportion.", "A label such as Rb1 counts that element's sites, in the structure's order.", "The formation energy is relative to bcc Rb, hcp Y (ferromagnetic in r²SCAN, unlike the real metal; the moments lower that metal by about 40 meV per Y atom), fcc Ac and O₂ molecules.", "Our list of phases has no other structure of this formula, so none was compared.", "Actinium has no stable isotope, so this crystal is radioactive.", "The gap in r²SCAN is typically 20 to 30% too narrow, by our tests.", "With spin–orbit coupling a gap in r²SCAN is usually too narrow, so it needn't be nearer the real one than the gap without."], "structure": {"cell": {"a": 6.478, "b": 11.225, "c": 6.904, "beta": 108.12}, "sites": [["Rb", "2a", 0, 0, 0], ["Rb", "4g", 0, 0.3386, 0], ["Y", "2d", 0, 0.5, 0.5], ["Ac", "4h", 0, 0.1669, 0.5], ["O", "4i", 0.2498, 0, 0.6825], ["O", "8j", 0.2159, 0.3448, 0.6828]], "relaxed_in": "r²SCAN", "before_relaxation": {"source": "a calculated one from the Alexandria database", "space_group": "C2/m", "cell": {"a": 6.518, "b": 11.3, "c": 6.974, "beta": 108.03}, "sites": [["Rb", "2a", 0, 0, 0], ["Rb", "4g", 0, 0.3386, 0], ["Y", "2d", 0, 0.5, 0.5], ["Ac", "4h", 0, 0.1669, 0.5], ["O", "4i", 0.2475, 0, 0.6815], ["O", "8j", 0.2165, 0.3438, 0.6816]]}}, "values": {"formation_energy_eV_per_atom": -2.799, "energy_above_hull_meV_per_atom": 17, "cohesive_energy_eV_per_atom": 5.34, "band_gap_eV": 3.65, "gap_is_direct": true, "least_direct_gap_eV": 3.65, "density_g_per_cm3": 6.23, "volume_Å3_per_atom": 19.88, "magnetic_order": "none", "formation_energy_with_spin_orbit_eV_per_atom": -2.799, "band_gap_with_spin_orbit_eV": 3.45, "least_direct_gap_with_spin_orbit_eV": 3.54, "dimensions_of_bonding": 3, "is_polar": false, "nearest_neighbours_Å": {"Y–O": 2.34, "Ac–O": 2.54, "Rb–O": 2.92}, "neighbours": {"Rb1": "6 O (4 at 2.95 and 2 at 3.10 Å) [RbO₆ octahedron, angles 72 to 108°]", "Rb2": "6 O (2 at 2.92, 2 at 2.94 and 2 at 3.15 Å) [RbO₆ octahedron, angles 73 to 105°]", "Y": "6 O at 2.34 Å [YO₆ octahedron, angles 84 to 96°]", "Ac": "6 O at 2.54 Å [AcO₆ octahedron, angles 76 to 100°]", "O1": "1 Y at 2.34 Å, 2 Ac at 2.54 Å and 3 Rb (2 at 2.92 and 1 at 3.10 Å)", "O2": "1 Y at 2.34 Å, 2 Ac at 2.54 Å and 3 Rb (1 at 2.94, 1 at 2.95 and 1 at 3.15 Å)"}, "shortest_distances_of_other_pairs_Å": {"Rb–Rb": 3.62, "Ac–Ac": 3.74, "Y–Ac": 3.74, "Rb–Y": 3.9, "Rb–Ac": 3.93}, "lowest_mixture_of_other_formulas": [{"formula": "RbAcO2", "space_group": "R-3m", "share_of_atoms": 0.667, "formation_energy_eV_per_atom": -2.748, "structure_is_by_analogy": true}, {"formula": "RbYO2", "space_group": "R-3m", "share_of_atoms": 0.333, "formation_energy_eV_per_atom": -2.955, "structure_is_from": "the Materials Project"}], "energy_above_that_mixture_meV_per_atom": 17}, "notes_on_the_results": {"notes": ["Through its 6 O, Y shares edges with 6 Ac. Through its 6 O, Ac shares edges with 3 Y and 3 Ac. That count leaves out Rb.", "No moments survive from a start with parallel spins.", "The band gap is direct, at Γ. The valence bands are as high at a point near k = (0.42, 0, 0.35), to within 0.01 eV. Here k is in the reciprocal axes of the conventional cell."]}, "run_times": {"relaxation_and_ground_state": ["The learned potential PET-MAD, first guess at the structure, which DFT may not use (12 atoms): 9 s on 4 vCPUs (AMD EPYC).", "r²SCAN single point, 3 runs (12 atoms): from 13 s (3×3×3 k-mesh) to 45 s (36 k-points, spin-polarised) on 4 vCPUs (Intel Xeon), summing to 98 s.", "r²SCAN relaxation (12 atoms, 36 k-points, 6 steps): 75 s on 4 vCPUs (Intel Xeon).", "r²SCAN single point with band energies (12 atoms, 36 k-points, bands at 75 k-points): 8 s on 16 vCPUs (Intel Xeon).", "r²SCAN single point with band energies, 2 runs (12 atoms, 36 k-points): 17 s (bands at 15 k-points) and 20 s (bands at 36 k-points) on 4 vCPUs (Intel Xeon).", "r²SCAN+SOC single point with band energies, 2 runs (12 atoms, 3×3×3 k-mesh): 13 s (bands at 9 k-points) and 6.5 min (with a search for the band edges over many further k-points) on 16 vCPUs.", "Together these used 2.1 vCPU-hours."]}}